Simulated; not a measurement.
{"formula": "CaPbI4", "space_group": "C2/m", "property": "spin–orbit splittings at the band edges", "method": {"name": "r²SCAN with spin–orbit coupling", "program": "dft", "known_error": "In our tests on 11 semiconductors with no atom heavier than tellurium, r²SCAN's split-off energies were typically 5% under the measured ones (in Carrier and Wei, arXiv:cond-mat/0403409), while its gaps are usually too narrow, and its spin splittings have had only one test against measurement (Sakano et al., arXiv:1205.3005)."}, "notes": ["The bands, and so the gap, were made self-consistent with spin–orbit coupling, with no atom moved.", "The crystal has an inversion, which with time reversal keeps every level twofold, so no band's spins are split.", "Coordinates of k are in the reciprocal axes of the conventional cell.", "The remaining notes are on the crystal's structure and ground state.", "Without spin–orbit coupling, the gap in r²SCAN+rVV10 of a halide of Tl or Pb is typically about 10% too narrow.", "With spin–orbit coupling a gap in r²SCAN+rVV10 is usually too narrow, so it needn't be nearer the real one than the gap without."], "values": {"r²SCAN_gap_without_the_coupling_eV": 3.1, "r²SCAN_gap_with_the_coupling_eV": 2.36, "valence_top_at": "zone-boundary point k = (0, 0, 0.5)", "conduction_bottom_at": "zone-boundary point k = (1, 0, 0)", "valence_spin_splitting_meV": 0, "valence_spin_splitting_coefficient_α_eV_Å": 0, "conduction_spin_splitting_meV": 0, "conduction_spin_splitting_coefficient_α_eV_Å": 0}, "structure": {"cell": {"a": 15.999, "b": 4.51, "c": 7.888, "beta": 119.18}, "sites": [["Ca", "2a", 0, 0, 0], ["Pb", "2d", 0, 0.5, 0.5], ["I", "4i", 0.1311, 0, 0.8072], ["I", "4i", 0.3718, 0, 0.7138]], "relaxed_in": "r²SCAN+rVV10", "starting_structure": "a calculated one from the Materials Project"}, "ground_state": {"method": "r²SCAN+rVV10", "program": "dft", "energy_above_hull_meV_per_atom": 1, "magnetic_order": "none"}, "notes_on_the_results": {"notes": ["Without the coupling, the valence edge at the zone-boundary point k = (0, 0, 0.5) has three levels within 710 meV. With it, the second pair of levels there lies 498 meV lower than the first, and the third 979 meV lower. The closest fit to one threefold level has a split-off energy of 564 meV. That doesn't count as a value, since levels so far apart may be unrelated, and fit by chance.", "Without the coupling, the conduction edge isn't a threefold level that lies clear of the other bands, so it gets no split-off energy."]}, "run_times": {"this_property": ["r²SCAN single point, 2 runs (6 atoms): 5 s (45 k-points) and 14 s (200 k-points) on 4 vCPUs (AMD EPYC).", "r²SCAN single point with band energies, 3 runs (6 atoms, 45 k-points): from 8 s (bands at 11 k-points) to 20 s (bands at 105 k-points) on 4 vCPUs (AMD EPYC), summing to 39 s.", "r²SCAN+SOC single point with band energies (6 atoms, 45 k-points, with a search for the band edges over many further k-points): 16 s on 16 vCPUs (AMD EPYC).", "Together these used 8.1 vCPU-minutes."]}}